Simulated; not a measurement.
{"formula": "Rb3Na2RhF9", "space_group": "P-3m1", "property": "refractive index and optical absorption", "method": {"name": "r²SCAN by independent particles, moved to HSE06's gap, without excitons, local fields, phonons or spin–orbit coupling", "program": "dft", "known_error": "We have no test on magnets, and in our tests on 54 other crystals with direct gaps over 1.2 eV, it missed the refractive index measured below the gap by 3% on average."}, "notes": ["The onsets share the error of HSE06's gap. In our one test on a magnet of a 4d or 5d metal HSE06's gap was about 2 eV wider than the measured one, and in 44 magnetic insulators of 3d metals it missed by 0.7 eV on average.", "The remaining notes are on the crystal's structure and ground state.", "r²SCAN can choose the wrong magnetic order, or give one to a crystal that really has none."], "caution": "Some of these results are doubtful; see the notes after them.", "values": {"refractive_index_at_long_wavelengths": 1.56, "electronic_permittivity": 2.44, "refractive_index_at_589_nm": 1.6, "refractive_index_at_589_nm_by_polarisation": {"across c": 1.57, "along c": 1.67}, "birefringence_at_long_wavelengths": 0.09, "birefringence_at_589_nm": 0.182, "abbe_number": null, "onset_of_direct_absorption_at_1_per_μm_eV": 1.67, "onset_above_band_gap_eV": 0.01, "onset_of_direct_absorption_at_10_per_μm_eV": 5.0, "direct_absorption_at_589_nm_per_μm": 1.1, "efficiency_of_an_ideal_solar_cell_0.5_μm_thick_by_direct_absorption_percent": 18.8}, "structure": {"cell": {"a": 6.105, "c": 7.499}, "sites": [["Rb", "1a", 0, 0, 0], ["Rb", "2d", "1/3", "2/3", 0.28], ["Na", "2d", "1/3", "2/3", 0.8344], ["Rh", "1b", 0, 0, 0.5], ["F", "3e", 0.5, 0, 0], ["F", "6i", 0.1495, 0.8505, 0.6457]], "relaxed_in": "r²SCAN", "starting_structure": "a calculated one from the Alexandria database"}, "ground_state": {"method": "r²SCAN", "program": "dft", "energy_above_hull_meV_per_atom": 27, "magnetic_order": "antiferromagnetic", "kind_of_order_is_decided_in_this_method": false}, "notes_on_the_results": {"notes": ["Every transition is moved up by 1.43 eV, which makes the least direct gap 1.67 eV, as in HSE06. That is also its band gap, to within 0.02 eV.", "The transition across r²SCAN's least direct gap is forbidden or nearly so: its Kane energy 2|p|²/m is under 0.01 eV. No transition at that point up to 3.0 eV higher has a mean Kane energy of 1 eV.", "The polarisations' onsets lie close together: their spread, from where one reaches 1 per μm to where all do, is 0.03 eV.", "Up to 9 eV, the mean ε₂, smoothed by 0.1 eV, has 6 peaks, of which the lowest in energy and the most prominent are 0.51 at 2.3 eV, 2.4 at 5.1 eV, 2.3 at 7.7 eV and 6.0 at 8.6 eV.", "Light of 589 nm lies above the direct gap, so the index there is the real part of a complex one, which we haven't tested and which can change fast with the wavelength. The mean index doesn't rise from 656 nm to 486, where it is 1.54 and 1.45, so it has no Abbe number.", "Sunlight (AM1.5G) offers 23.7 mA/cm² above the band gap of 1.66 eV, of which a film 500 nm thick on a mirror, with no reflection at its front, absorbs 15.2. With only the radiative loss of a perfect absorber with that gap, a film's efficiency would be 18.8%. That is as uncertain as the absorption near the edge.", "The shift exceeds the gap that it corrects, so the strength of the absorption near the edge is uncertain. Where that absorption is strong, the index is uncertain too, even at long wavelengths. In a magnet one shift for all transitions is crude, and those within an ion's own shell, which colour many such crystals, are missing. Its magnetic order, with its orbitals, has less symmetry than the given structure, and so adds to any difference between polarisations. Domains, or warmth, would average that part out.", "The order of its spins splits polarisations that the given structure makes alike, so the spread of the onsets is unsure, and the birefringence may owe something to that order.", "The remaining notes are on the crystal's structure and ground state.", "The magnetic order is undecided, since the lowest states are too close to rank with confidence.", "A distortion to a lower symmetry strains the crystal by up to 0.5% and shifts atoms by up to 0.05 Å, which is averaged out in the structure that is given.", "Without a U, the gap in r²SCAN of a compound with moments on an open d shell can be several times too narrow.", "The ground state leaves out spin–orbit coupling, which is strong on Rh, and can change or remove the moments, and with them the order and any gap."]}, "run_times": {"this_property": ["HSE06 single point with band energies (30 atoms, 18 k-points, bands at 6 k-points, spin-polarised): 2.8 min on 16 vCPUs (AMD EPYC).", "r²SCAN single point with independent-particle optics (30 atoms, 90 k-points, 234 bands, k·p interpolation between the k-points, spin-polarised): 4.0 min on 16 vCPUs (Intel Xeon).", "r²SCAN single point with independent-particle optics (30 atoms, 90 k-points, 1 k-point for the optics, 46 empty bands, spin-polarised): 2.8 min on 16 vCPUs (Intel Xeon).", "Together these used 2.6 vCPU-hours."]}}